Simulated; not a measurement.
{"material": "amorphous SiO₂/largely crystalline HfO₂ with an oxide layer of 75% Ga and 25% Nd", "family": "dipole layers between amorphous silica and largely crystalline hafnia", "design": {"dopant": "Ga", "codopant": "Nd", "share": 25}, "added_cations_1e14_per_cm2": {"Ga": 5.44, "Nd": 1.81}, "method": "Learned potentials made this structure. NEP89 quenched the two films, and PET-MAD relaxed them, and then, with every mass set to 25 u, melted the middle of the stack at 5000 K, held it at 3200 K for 4.5 ps, cooled it to 1400 K in 9 ps and then to 100 K, and relaxed it. r²SCAN in our DFT code at 500 eV (PAW, Γ point, dipole correction) then relaxed it for up to 12 steps, towards 0.12 eV/Å. Atoms tagged 0 stayed where the potentials put them, and those tagged 2 moved as one body. The undoped stacks' and crystalline oxides' values were calculated beforehand in our DFT code, with the same PAW files. A threshold shift is the vacuum step of a blank, which is the same stack with a layer of HfO₂, less this stack's. The learned potential is poor for open 4f shells, so it melted La in place of Nd, and only the DFT relaxation tells the two apart. There Nd is trivalent, with its 4f electrons held in the core, so their levels are left out of the gap.", "check_against_measurements": "This method missed its check: for six elements, differences between mean shifts were 0.32 V off, where 0.25 was allowed and predicting no change gives 0.44. That supports a large change's direction, and not its size. The other quantities are unchecked. No measured shift was compared for Ga. No measured shift was compared for Nd.", "limits": "There is no silicon channel, gate metal or fixed charge, and the layer was put at the interface by hand. The potentials have no explicit long-range electrostatics. PET-MAD's energies favour large dipoles more than r²SCAN's do, so it probably exaggerates differences between layers. The slab's free faces can set its gap. The melt's height is fixed by an assumed volume for each oxide, which the added thickness mostly repeats.", "note": "This is one small glass. Its step scatters from glass to glass by 0.6 to 1.2 V, depending on the layer, so only the mean of many is a prediction. A state's shares are as our DFT code divides it among the atoms, and another division would give other shares.", "caution": "Some of these results are doubtful; see the notes after them.", "zero_of_the_shifts": "The blank only adds HfO₂ to HfO₂, which should shift nothing, yet its vacuum step lies 0.26 ± 0.05 V from that of the stack with no layer, for an unknown cause. So the zero of these shifts is unsure by about that much, and those from the blank were mostly more negative than the measured ones. This layer's mean shift is negative from the blank and positive from the stack with no layer, so the calculation doesn't show which way it moves a threshold.", "threshold_shift_of_all_cells_V": {"mean": -0.177, "standard_error": 0.075, "cells": 128, "mean_from_the_stack_with_no_layer": 0.088}, "r2SCAN": {"vacuum_step_hafnia_less_silica_eV": -1.67, "slab_gap_eV": 4.295, "highest_filled_state_shares": {"Si": 0.0, "O": 0.96, "Hf": 0.04, "Ga": 0.0, "Nd": 0.0}, "lowest_empty_state_shares": {"Si": 0.0, "O": 0.39, "Hf": 0.6, "Ga": 0.01, "Nd": 0.0}, "threshold_shift_V": 0.144, "largest_force_left_eV_per_angstrom": 0.323, "dopants": {"Ga": {"effective_coordination_number": 4.16, "oxygen_bond_angstrom": 1.879, "share_of_its_oxygens_on_Si": 0.3, "share_of_its_oxygens_on_Hf": 0.65}, "Nd": {"effective_coordination_number": 5.29, "oxygen_bond_angstrom": 2.376, "share_of_its_oxygens_on_Si": 0.56, "share_of_its_oxygens_on_Hf": 0.22}}, "Si_O_Si_bridges": 42, "oxygens_on_one_Si": 12, "O_O_bonds": 0}, "structure_from_the_learned_potentials": {"cell_angstrom": [10.5, 10.5, 29.0], "elements": "Si Si O O Si O Si O Si Si O O O O O O Si O O Si O O Si O O O O O Si O O O O Si O O Si Si O O Si O Si Si O O Si Si O O O O O O Si O O O O O O O Si O O Si O Si Si O O Si O O O Hf Hf O Hf Hf O Hf Hf O O O O O O Hf O O O O O O O O O Hf Hf O O O Hf Hf O O O Hf O O O O Hf O Hf O O Hf Hf O Hf Hf Hf Hf O O O O O Hf O Hf O O O O O Hf O O O Hf O O O O O O Ga Ga Ga Ga O Nd Nd Ga O O Ga O O O", "tags": "10101111000111100010000110110000000110011110001110101001110001100001000111221222111212212211122122212112111212222121112212112121112222112121112211111111111111111111", "positions_angstrom": [[9.376, 3.013, 11.665], [3.743, 7.962, 6.261], [1.904, 9.059, 12.176], [6.683, 7.696, 8.156], [9.115, 6.017, 11.753], [1.195, 7.776, 9.625], [6.07, 9.676, 12.21], [2.722, 5.639, 9.34], [7.82, 4.75, 7.314], [2.595, 2.684, 7.59], [5.491, 1.182, 6.427], [2.862, 4.939, 12.378], [4.241, 7.252, 15.261], [5.034, 0.23, 12.895], [6.026, 9.915, 10.581], [7.615, 5.301, 8.832], [2.109, 6.927, 8.57], [10.08, 1.79, 8.427], [6.143, 6.78, 10.545], [6.416, 6.373, 9.04], [4.412, 10.348, 8.389], [3.906, 3.559, 7.91], [4.159, 0.345, 6.853], [9.511, 9.135, 10.668], [5.606, 8.148, 12.647], [9.396, 4.462, 7.151], [4.494, 2.847, 12.711], [4.226, 1.242, 10.631], [6.806, 7.455, 6.544], [1.114, 6.364, 7.438], [6.284, 1.548, 8.924], [2.072, 2.208, 9.027], [2.573, 7.153, 5.409], [4.028, 4.717, 9.03], [5.128, 5.672, 8.378], [0.175, 3.073, 10.666], [10.048, 8.001, 9.687], [6.64, 1.864, 7.358], [7.368, 5.939, 6.289], [3.642, 0.317, 18.31], [3.689, 0.198, 16.671], [8.683, 4.477, 11.566], [1.35, 0.034, 12.043], [9.496, 8.738, 6.616], [3.752, 9.564, 5.961], [1.523, 3.654, 6.917], [4.043, 1.365, 12.241], [0.639, 1.895, 9.666], [4.548, 4.166, 10.455], [0.493, 5.216, 5.221], [7.798, 6.716, 12.53], [6.892, 3.44, 7.081], [2.048, 3.638, 18.602], [9.544, 8.254, 8.177], [1.056, 6.641, 5.846], [9.426, 6.623, 10.288], [2.476, 1.094, 12.609], [0.865, 0.545, 10.552], [3.296, 7.754, 7.825], [2.926, 1.389, 6.7], [8.011, 1.134, 6.961], [10.392, 0.15, 12.901], [4.289, 4.332, 12.062], [10.473, 7.84, 5.664], [5.292, 7.533, 5.928], [9.605, 1.288, 6.933], [10.063, 10.273, 6.551], [5.252, 0.504, 9.625], [0.107, 3.94, 6.213], [7.954, 8.522, 6.074], [10.096, 2.412, 5.824], [6.213, 6.711, 12.141], [3.321, 1.674, 16.196], [0.702, 2.389, 15.657], [2.02, 4.08, 21.962], [8.74, 0.578, 23.344], [10.432, 4.226, 19.074], [4.738, 7.584, 21.768], [3.493, 0.581, 23.353], [6.154, 2.33, 22.243], [5.264, 7.224, 17.705], [2.161, 3.294, 16.591], [5.009, 5.405, 16.673], [9.99, 4.083, 21.758], [8.669, 5.255, 18.586], [9.989, 0.581, 21.762], [4.789, 2.334, 23.72], [5.881, 9.388, 20.043], [4.739, 0.584, 21.766], [0.906, 5.831, 22.244], [0.315, 8.085, 17.87], [3.26, 8.742, 19.582], [1.243, 7.321, 15.135], [9.988, 7.582, 21.759], [2.019, 7.582, 21.964], [8.541, 10.464, 18.268], [10.037, 2.333, 23.718], [7.597, 9.332, 23.768], [7.596, 5.826, 23.773], [7.32, 0.263, 16.704], [6.154, 9.331, 22.246], [6.591, 6.311, 15.68], [6.806, 4.306, 17.12], [2.346, 2.331, 23.779], [1.695, 7.515, 19.402], [2.138, 0.555, 19.678], [0.4, 4.697, 17.153], [2.347, 9.331, 23.778], [0.897, 9.464, 20.172], [3.491, 7.581, 23.355], [7.268, 0.58, 21.952], [4.739, 4.088, 21.768], [2.019, 0.581, 21.965], [3.35, 6.137, 19.944], [0.906, 2.33, 22.247], [6.254, 2.464, 20.174], [6.953, 4.138, 19.164], [6.198, 5.804, 20.108], [10.038, 9.327, 23.718], [8.742, 7.577, 23.345], [3.527, 4.102, 19.895], [7.595, 2.328, 23.767], [9.581, 0.952, 19.59], [4.897, 7.546, 19.663], [0.905, 9.33, 22.247], [9.91, 1.448, 14.628], [7.269, 4.081, 21.953], [2.362, 6.743, 17.56], [6.1, 1.268, 17.854], [7.367, 8.954, 15.747], [7.265, 7.578, 21.96], [3.491, 4.08, 23.354], [10.038, 5.828, 23.715], [8.742, 4.078, 23.343], [0.731, 5.784, 20.059], [0.779, 2.116, 20.164], [4.788, 5.831, 23.73], [8.865, 2.77, 19.269], [2.346, 5.831, 23.774], [5.257, 0.808, 19.542], [10.081, 10.011, 15.53], [9.309, 6.552, 15.914], [4.79, 9.333, 23.724], [6.152, 5.828, 22.251], [0.682, 0.646, 18.205], [3.558, 2.009, 20.1], [9.759, 2.799, 13.203], [8.48, 1.747, 11.153], [10.27, 6.479, 12.775], [5.416, 5.409, 12.653], [2.755, 7.802, 16.102], [8.93, 0.059, 11.579], [8.034, 5.649, 16.763], [0.497, 6.503, 16.701], [3.436, 4.56, 15.832], [9.12, 8.202, 14.285], [2.068, 6.918, 12.903], [5.768, 8.088, 15.965], [4.838, 4.26, 18.457], [7.62, 9.832, 12.702], [0.509, 9.717, 17.034], [2.42, 9.625, 16.398], [8.15, 1.523, 15.492], [5.057, 9.947, 16.211]]}, "structure_after_r2SCAN": {"cell_angstrom": [10.5, 10.5, 29.0], "elements": "Si Si O O Si O Si O Si Si O O O O O O Si O O Si O O Si O O O O O Si O O O O Si O O Si Si O O Si O Si Si O O Si Si O O O O O O Si O O O O O O O Si O O Si O Si Si O O Si O O O Hf Hf O Hf Hf O Hf Hf O O O O O O Hf O O O O O O O O O Hf Hf O O O Hf Hf O O O Hf O O O O Hf O Hf O O Hf Hf O Hf Hf Hf Hf O O O O O Hf O Hf O O O O O Hf O O O Hf O O O O O O Ga Ga Ga Ga O Nd Nd Ga O O Ga O O O", "tags": "10101111000111100010000110110000000110011110001110101001110001100001000111221222111212212211122122212112111212222121112212112121112222112121112211111111111111111111", "positions_angstrom": [[9.433, 3.11, 11.65], [3.743, 7.962, 6.261], [1.894, 9.066, 12.184], [6.683, 7.696, 8.156], [9.145, 6.12, 11.799], [1.205, 7.81, 9.6], [6.096, 9.723, 12.194], [2.71, 5.623, 9.312], [7.82, 4.75, 7.314], [2.595, 2.684, 7.59], [5.491, 1.182, 6.427], [2.908, 5.123, 12.375], [3.988, 7.475, 15.243], [5.096, 0.312, 12.879], [6.028, 9.932, 10.568], [7.615, 5.301, 8.832], [2.109, 6.927, 8.57], [10.08, 1.79, 8.427], [6.186, 6.801, 10.55], [6.416, 6.373, 9.04], [4.412, 10.348, 8.389], [3.906, 3.559, 7.91], [4.159, 0.345, 6.853], [9.537, 9.209, 10.631], [5.618, 8.2, 12.643], [9.396, 4.462, 7.151], [4.438, 2.922, 12.713], [4.224, 1.271, 10.629], [6.806, 7.455, 6.544], [1.114, 6.364, 7.438], [6.284, 1.548, 8.924], [2.072, 2.208, 9.027], [2.573, 7.153, 5.409], [4.028, 4.717, 9.03], [5.128, 5.672, 8.378], [0.16, 3.179, 10.575], [10.067, 8.041, 9.685], [6.64, 1.864, 7.358], [7.368, 5.939, 6.289], [3.727, 0.404, 18.282], [3.569, 0.378, 16.639], [8.73, 4.574, 11.652], [1.364, 0.053, 12.071], [9.496, 8.738, 6.616], [3.752, 9.564, 5.961], [1.523, 3.654, 6.917], [4.059, 1.419, 12.239], [0.636, 1.938, 9.663], [4.546, 4.198, 10.466], [0.493, 5.216, 5.221], [7.824, 6.816, 12.575], [6.892, 3.44, 7.081], [1.857, 3.896, 18.646], [9.544, 8.254, 8.177], [1.056, 6.641, 5.846], [9.428, 6.682, 10.315], [2.508, 1.089, 12.637], [0.842, 0.627, 10.612], [3.296, 7.754, 7.825], [2.926, 1.389, 6.7], [8.011, 1.134, 6.961], [10.408, 0.164, 12.94], [4.291, 4.422, 12.066], [10.473, 7.84, 5.664], [5.292, 7.533, 5.928], [9.605, 1.288, 6.933], [10.063, 10.273, 6.551], [5.241, 0.518, 9.624], [0.107, 3.94, 6.213], [7.954, 8.522, 6.074], [10.096, 2.412, 5.824], [6.239, 6.759, 12.147], [3.246, 1.913, 16.315], [0.59, 2.525, 15.732], [1.866, 4.294, 21.955], [8.585, 0.793, 23.337], [10.246, 4.452, 19.055], [4.584, 7.798, 21.761], [3.338, 0.795, 23.346], [5.999, 2.544, 22.236], [5.054, 7.523, 17.691], [2.023, 3.478, 16.643], [4.767, 5.686, 16.659], [9.836, 4.297, 21.751], [8.473, 5.443, 18.55], [9.835, 0.796, 21.754], [4.634, 2.548, 23.713], [5.76, 9.565, 20.069], [4.584, 0.799, 21.759], [0.752, 6.045, 22.236], [0.125, 8.238, 17.884], [3.029, 9.02, 19.67], [1.054, 7.56, 15.154], [9.833, 7.796, 21.752], [1.865, 7.797, 21.956], [8.869, 10.588, 18.036], [9.883, 2.548, 23.711], [7.443, 9.546, 23.76], [7.442, 6.041, 23.766], [7.474, 0.377, 16.562], [5.999, 9.545, 22.238], [6.361, 6.565, 15.662], [6.583, 4.55, 17.084], [2.192, 2.545, 23.772], [1.496, 7.72, 19.402], [2.181, 0.627, 19.664], [0.227, 4.901, 17.152], [2.193, 9.546, 23.771], [0.658, 9.722, 20.153], [3.337, 7.795, 23.348], [7.114, 0.795, 21.945], [4.584, 4.302, 21.761], [1.864, 0.795, 21.958], [3.184, 6.37, 19.943], [0.752, 2.545, 22.24], [6.133, 2.712, 20.144], [6.751, 4.395, 19.13], [6.023, 6.055, 20.092], [9.884, 9.541, 23.711], [8.588, 7.791, 23.338], [3.353, 4.308, 19.89], [7.441, 2.542, 23.76], [9.642, 1.14, 19.602], [4.719, 7.772, 19.645], [0.751, 9.544, 22.24], [9.91, 1.585, 14.587], [7.115, 4.295, 21.946], [2.216, 6.978, 17.58], [6.34, 1.223, 17.909], [7.245, 9.11, 15.618], [7.111, 7.793, 21.953], [3.337, 4.295, 23.347], [9.883, 6.042, 23.708], [8.587, 4.292, 23.336], [0.547, 6.009, 20.057], [0.72, 2.27, 20.19], [4.634, 6.046, 23.723], [8.823, 2.911, 19.228], [2.191, 6.046, 23.767], [5.267, 0.986, 19.49], [9.854, 10.165, 15.552], [9.13, 6.734, 15.884], [4.636, 9.548, 23.717], [5.997, 6.043, 22.244], [0.788, 0.876, 18.21], [3.488, 2.199, 19.971], [9.946, 2.9, 13.147], [8.519, 1.83, 11.222], [10.303, 6.642, 12.796], [5.483, 5.434, 12.655], [2.551, 8.107, 16.149], [8.977, 0.124, 11.564], [7.809, 5.87, 16.691], [0.32, 6.692, 16.686], [3.219, 4.786, 15.829], [9.109, 8.332, 14.242], [2.088, 7.022, 13.11], [5.567, 8.35, 15.882], [4.652, 4.517, 18.448], [7.656, 9.856, 12.673], [0.099, 9.959, 17.194], [2.25, 9.893, 16.41], [8.107, 1.74, 15.347], [4.898, 10.161, 16.054]]}, "notes_on_the_results": {"known_limit": "Where our DFT code holds a lanthanide's 4f shell in the core, it uses pslibrary's PAW files with an added f projector. That projector was set by agreement with VASP, so a repeat in VASP isn't wholly independent. "}, "run_times": ["melt and quench of 2 cells with the learned potential PET-MAD, 64 runs (164 atoms): 2,640 to 5,559 s each on 4 vCPUs (AMD EPYC, Intel Xeon).", "r²SCAN relaxation in our DFT code, 128 runs (164 atoms): 117 to 1,167 s each on 16 vCPUs (AMD EPYC, Intel Xeon).", "HSE06 single point in our DFT code, 4 runs (164 atoms): 481 to 775 s each on 16 vCPUs (AMD EPYC, Intel Xeon)."]}